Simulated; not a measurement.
{"formula": "Y2Pt3CuAl4", "space_group": "P-4m2", "property": "electric field gradients and quadrupole couplings", "method": {"name": "r²SCAN", "program": "dft", "known_error": "These runs use's own PAW data, which differ from the ground state's."}, "notes": ["The gradients are for atoms at rest. Vzz is the tensor's principal value of largest size. A coupling is the size of eQVzz/h, for the isotope's tabulated quadrupole moment Q (Stone, IAEA, INDC(NDS)-0833, 2021). A site's number counts its element's sites in the structure's order.", "Spin–orbit coupling is left out, which can move the gradients at and beside Pt. In our tests it moved some heavy elements' by next to nothing, and Bi's in Bi₂Se₃ by over half.", "At Y, Cu, Al1, Al2 and Al3, a coarser mesh of k-points may change the gradient by up to a quarter, or by 0.04 × 10²¹ V/m² where it is small."], "caution": "Some of these results are doubtful; see the notes after them.", "values": {"sites": {"Y": {"Vzz_1e21_V_per_m2": 4.7, "asymmetry": 0.15}, "Pt1": {"Vzz_1e21_V_per_m2": -6.44, "asymmetry": 0.0, "Vzz_axis": "along c"}, "Pt2": {"Vzz_1e21_V_per_m2": 2.14, "asymmetry": 0.89, "Vzz_axis": "along c (towards a neighbouring Al)"}, "Cu": {"Vzz_1e21_V_per_m2": 1.38, "asymmetry": 0.0, "isotope": "63Cu", "quadrupole_coupling_size_MHz": 7.37, "highest_NQR_line_MHz": 3.68}, "Al1": {"Vzz_1e21_V_per_m2": -0.43, "asymmetry": 0.0, "isotope": "27Al", "quadrupole_coupling_size_MHz": 1.53, "highest_NQR_line_MHz": 0.459}, "Al2": {"Vzz_1e21_V_per_m2": -0.46, "asymmetry": 0.0, "isotope": "27Al", "quadrupole_coupling_size_MHz": 1.63, "highest_NQR_line_MHz": 0.488}, "Al3": {"Vzz_1e21_V_per_m2": 1.47, "asymmetry": 0.1, "isotope": "27Al", "quadrupole_coupling_size_MHz": 5.22, "highest_NQR_line_MHz": 1.56}}}, "structure": {"cell": {"a": 4.178, "c": 10.365}, "sites": [["Y", "2g", 0, 0.5, 0.248], ["Pt", "1a", 0, 0, 0], ["Pt", "2g", 0, 0.5, 0.637], ["Cu", "1b", 0.5, 0.5, 0], ["Al", "1c", 0.5, 0.5, 0.5], ["Al", "1d", 0, 0, 0.5], ["Al", "2g", 0, 0.5, 0.8738]], "relaxed_in": "r²SCAN", "starting_structure": "a calculated one from the Alexandria database"}, "ground_state": {"method": "r²SCAN", "program": "dft", "energy_above_hull_meV_per_atom": 29, "magnetic_order": "none"}, "notes_on_the_results": {"notes": ["At Pt1, a coarser mesh of k-points changes the gradient by 11%.", "By Löwdin's projections in the DFT code, Pt1's d orbitals hold 9.08 electrons, and dxy + dx²−y² − (dxz + dyz)/2 − dz² is −0.02, with z along the axis of Vzz; Pt2's d orbitals hold 9.06 electrons, and dxy + dx²−y² − (dxz + dyz)/2 − dz² is +0.01, with z along the axis of Vzz. These counts move charge from anions to cations, so they compare only between sites with like neighbours, and to about 0.03 electron. A positive imbalance makes Vzz more positive, but uneven p orbitals, which aren't counted, often outweigh it.", "The gradient at Pt1 and Pt2 is what is left of large parts that cancel.", "We haven't compared a gradient at Pt1 and Pt2 with measurement, so the known error doesn't cover it.", "Where the asymmetry is near 1, Vzz's sign and axis say little."]}, "run_times": {"this_property": ["r²SCAN single point with electric field gradients (10 atoms, 2,250 k-points): 2.5 min on 4 vCPUs (Intel Xeon).", "r²SCAN single point with electric field gradients on a coarser k-mesh as a check (10 atoms, 1,014 k-points): 64 s on 4 vCPUs (Intel Xeon).", "r²SCAN single point (10 atoms, 486 k-points): 38 s on 4 vCPUs (AMD EPYC).", "Together these used 17 vCPU-minutes."]}}